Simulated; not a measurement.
{"series": "Reduction of M(IV) with 2 × fluoride, at a net charge of −1, to M(III), with a proton for each electron", "what_changes": "the element M", "about": "These values are gathered from the members' own records, and the series may have further members that aren't given here. A pair of members is compared in the methods that have both. The methods disagree on it if two put it in opposite orders, each by more than any stated margin, and it's otherwise too close to tell if one is within that margin. Signs are counted likewise. A percentage is null where the mean size is within the margin. Agreement between methods doesn't show that they're right.", "quantities": [{"quantity": "standard potential against the hydrogen electrode, in V, with 12 outer waters", "methods_and_checks": ["Single points in def2-TZVPD and SMD water, with any CCSD(T) in a local approximation (DLPNO) and near its basis limit, on B3LYP-D4's structures and vibrations of the lowest forms that a learned potential proposed, at 25 °C. Any CCSD(T) has ωB97M-V's outer waters. All methods share their arrangements, which scatter by about 6 kJ/mol a solute, so small differences between members may be chance. Against 76 potentials that were measured, or follow from measured constants, ωB97M-V's values with 12 outer waters were 0.20 V off on average (34% of their mean size), with a mean error of +0.12. The other methods' average misses were: PBE0-D3(BJ) 0.19, r²SCAN-D4 0.31, CCSD(T) 0.08 (on 12). Between like-charged cases that differ only in the ion or the ligand, the 104 changes were off by 35% of their measured mean size, and 96% of the 83 of 0.2 V or more had the right sign. Within one oxidation state, the 46 changes were off by 14% of their measured mean size, and 100% of the 35 of 0.2 V or more had the right sign. The check of ωB97M-V, whose marks were 0.3 V, 50% and 85%, was passed."], "members": [{"member": "Ti", "note": "[TiF₂(OH)₃(H₂O)]⁻ + H⁺ + e⁻ ⇌ [TiF₂(OH)₂(H₂O)₂]⁻.", "ωB97M-V": -0.04, "PBE0-D3(BJ)": -0.19, "r²SCAN-D4": -0.74}, {"member": "V", "note": "[VOF₂(OH)(H₂O)]⁻ + H₂O + H⁺ + e⁻ ⇌ [VF₂(OH)₂(H₂O)₂]⁻.", "ωB97M-V": 0.46, "PBE0-D3(BJ)": 0.24, "r²SCAN-D4": -0.16}, {"member": "Mo", "note": "[MoF₂(OH)₃(H₂O)]⁻ + H⁺ + e⁻ ⇌ [MoF₂(OH)₂(H₂O)₂]⁻.", "ωB97M-V": -0.02, "PBE0-D3(BJ)": -0.05, "r²SCAN-D4": -0.33}, {"member": "Ru", "note": "[RuF₂(OH)₃(H₂O)]⁻ + H⁺ + e⁻ ⇌ [RuF₂(OH)₂(H₂O)₂]⁻.", "ωB97M-V": 0.94, "PBE0-D3(BJ)": 0.65, "r²SCAN-D4": 0.2}], "agreement": {"margin": 0.05, "all methods": {"on_each_member's_sign": {"agree": 1, "disagree": 1, "too_close_to_tell": 2}, "on_each_pair's_order": {"agree": 5, "disagree": 0, "too_close_to_tell": 1}}, "PBE0-D3(BJ) against ωB97M-V": {"on_each_member's_sign": {"agree": 2, "disagree": 0, "too_close_to_tell": 2}, "on_each_pair's_order": {"agree": 5, "disagree": 0, "too_close_to_tell": 1}, "mean_difference": -0.172, "mean_absolute_difference_as_percent_of_the_mean_size": 47.3, "mean_absolute_difference_in_changes_between_members_as_percent_of_their_mean_size": 24.9}, "r²SCAN-D4 against ωB97M-V": {"on_each_member's_sign": {"agree": 1, "disagree": 1, "too_close_to_tell": 2}, "on_each_pair's_order": {"agree": 5, "disagree": 0, "too_close_to_tell": 1}, "mean_difference": -0.593, "mean_absolute_difference_as_percent_of_the_mean_size": 162.3, "mean_absolute_difference_in_changes_between_members_as_percent_of_their_mean_size": 40.1}}}, {"quantity": "standard potential against the hydrogen electrode, in V, with no outer waters", "methods_and_checks": ["Single points in def2-TZVPD and SMD water, with any CCSD(T) in a local approximation (DLPNO) and near its basis limit, on B3LYP-D4's structures and vibrations of the lowest forms that a learned potential proposed, at 25 °C. Each species' form was chosen by ωB97M-V, allowing for outer waters, and so needn't be its lowest without them, or in another method. Against 76 potentials that were measured, or follow from measured constants, ωB97M-V's values with no outer waters were 0.47 V off on average (83% of their mean size), with a mean error of +0.43. The other methods' average misses were: PBE0-D3(BJ) 0.36, r²SCAN-D4 0.27, LC-ωPBE-D3(BJ) 0.44, CCSD(T) 0.29 (on 12). Between like-charged cases that differ only in the ion or the ligand, the 104 changes were off by 29% of their measured mean size, and 99% of the 83 of 0.2 V or more had the right sign. Within one oxidation state, the 46 changes were off by 18% of their measured mean size, and 100% of the 35 of 0.2 V or more had the right sign. The check of ωB97M-V, whose marks were 0.3 V, 50% and 85%, was missed."], "members": [{"member": "Ti", "note": "[TiF₂(OH)₃(H₂O)]⁻ + H⁺ + e⁻ ⇌ [TiF₂(OH)₂(H₂O)₂]⁻.", "ωB97M-V": -0.37, "PBE0-D3(BJ)": -0.53, "r²SCAN-D4": -1.05, "LC-ωPBE-D3(BJ)": -0.28}, {"member": "V", "note": "[VOF₂(OH)(H₂O)]⁻ + H₂O + H⁺ + e⁻ ⇌ [VF₂(OH)₂(H₂O)₂]⁻.", "ωB97M-V": 0.15, "PBE0-D3(BJ)": -0.05, "r²SCAN-D4": -0.44, "LC-ωPBE-D3(BJ)": 0.07}, {"member": "Mo", "note": "[MoF₂(OH)₃(H₂O)]⁻ + H⁺ + e⁻ ⇌ [MoF₂(OH)₂(H₂O)₂]⁻.", "ωB97M-V": -0.45, "PBE0-D3(BJ)": -0.57, "r²SCAN-D4": -0.85, "LC-ωPBE-D3(BJ)": -0.4}, {"member": "Ru", "note": "[RuF₂(OH)₃(H₂O)]⁻ + H⁺ + e⁻ ⇌ [RuF₂(OH)₂(H₂O)₂]⁻.", "ωB97M-V": 0.48, "PBE0-D3(BJ)": 0.13, "r²SCAN-D4": -0.31, "LC-ωPBE-D3(BJ)": 0.34}], "agreement": {"margin": 0.05, "all methods": {"on_each_member's_sign": {"agree": 2, "disagree": 2}, "on_each_pair's_order": {"agree": 5, "disagree": 1}}, "PBE0-D3(BJ) against ωB97M-V": {"on_each_member's_sign": {"agree": 3, "disagree": 0, "too_close_to_tell": 1}, "on_each_pair's_order": {"agree": 5, "disagree": 0, "too_close_to_tell": 1}, "mean_difference": -0.207, "mean_absolute_difference_as_percent_of_the_mean_size": 57.2, "mean_absolute_difference_in_changes_between_members_as_percent_of_their_mean_size": 22.1}, "r²SCAN-D4 against ωB97M-V": {"on_each_member's_sign": {"agree": 2, "disagree": 2}, "on_each_pair's_order": {"agree": 5, "disagree": 1}, "mean_difference": -0.615, "mean_absolute_difference_as_percent_of_the_mean_size": 169.7, "mean_absolute_difference_in_changes_between_members_as_percent_of_their_mean_size": 38.1}, "LC-ωPBE-D3(BJ) against ωB97M-V": {"on_each_member's_sign": {"agree": 4, "disagree": 0}, "on_each_pair's_order": {"agree": 6, "disagree": 0}, "mean_difference": -0.02, "mean_absolute_difference_as_percent_of_the_mean_size": 24.8, "mean_absolute_difference_in_changes_between_members_as_percent_of_their_mean_size": 24.8}}}]}